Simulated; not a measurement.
{"formula": "CuAg2Zn8", "space_group": "C2/m", "property": "optical response and colour of a metal", "method": {"name": "r²SCAN", "program": "dft", "known_error": "In our tests on 21 metals, its reflectance near 633 nm missed the measured one by 4 percentage points in the median, but by 19 to 28 in copper, TiN and AuAl₂, and in an earlier test by 38 in VN."}, "notes": ["The spectrum is that of independent particles, without local fields or spin–orbit coupling. The free electrons' damping isn't calculated, but taken as 0.1 eV. The transitions between bands are smeared by 0.1 eV, and their lifetimes, which would smooth peaks and dips, are left out.", "A reflectance is a flat surface's at normal incidence, and the colour is that of its mirror reflection in daylight. They and ε are means over polarisations. The film is free-standing and has that mean ε, and the sunlight is AM1.5G. The sphere is far smaller than the wavelength, and a value for a range is a mean over photon energy.", "The lowest plasmon is taken as the first energy at which ε₁ rises through zero with an ε₂ under 2, or under 5 if that zero is sharp. The strongest peak of energy loss can lie far higher. Over 8 eV ε₁ often grazes zero, so the plasmon can be many eV wide, and another zero could have counted. Its energy hasn't been tested against measurement."], "structure": {"cell": {"a": 13.884, "b": 3.818, "c": 6.153, "beta": 105.99}, "sites": [["Cu", "2a", 0, 0, 0], ["Ag", "4i", 0.275, 0, 0.3539], ["Zn", "4i", 0.0866, 0, 0.4415], ["Zn", "4i", 0.1743, 0, 0.9055], ["Zn", "4i", 0.3689, 0, 0.8326], ["Zn", "4i", 0.4593, 0, 0.2723]], "relaxed_in": "r²SCAN", "starting_structure": "a calculated one from the Alexandria database"}, "values": {"unscreened_plasma_energy_of_free_electrons_eV": 8.24, "least_unscreened_plasma_energy_over_polarisations_eV": 7.41, "polarisation_of_plasmon_and_onset": "in the direction in which the crystal conducts best", "lowest_plasmon_eV": 11.32, "interband_onset_eV": null, "reflectance_percent": {"450 nm": 75, "550 nm": 77, "633 nm": 78, "650 nm": 79}, "permittivity_at_633_nm": {"ε1": -24, "ε2": 22}, "interband_ε2": {"0.5 eV": 69, "0.75 eV": 46, "1 eV": 35, "1.25 eV": 36, "1.5 eV": 32, "2 eV": 20, "3 eV": 8.9, "5 eV": 3.4}, "plasmonic_quality_−ε1/ε2_at_633_nm": 1.1, "colour_CIELAB": {"L*": 90, "a*": 0, "b*": 1, "C*": 1}, "sunlight_absorbed_by_an_opaque_piece_percent": 20, "daylight_through_a_10_nm_film_percent": 17, "width_of_hyperbolic_range_eV": 0.0, "absorption_of_a_small_sphere_in_water_um2_per_um3": {"400 to 700 nm": 9.7, "700 to 1350 nm": 2.2}, "mean_interband_ε2_from_800_to_2500_nm": 41}, "ground_state": {"method": "r²SCAN", "program": "dft", "energy_above_hull_meV_per_atom": 39, "magnetic_order": "none"}, "notes_on_the_results": {"notes": ["The free electrons' plasma energy is 8.24 eV (8.8 along b, 8.5 at 47° from c and 7.4 at 31° from a). The plasmon is given for light polarised in the direction in which the crystal conducts best. With the transitions between bands, the lowest plasmon lies at 11.32 eV, where that polarisation's ε₁ rises through zero and ε₂, with the free electrons' part, is 1.2.", "For light polarised in the direction in which the crystal conducts best, the ε₂ of the transitions between bands is already over 1 at 0.3 eV, the lowest energy that is looked at, so no onset is given. A clear window, in which it stays under 1 just above the plasmon, is looked for only where the plasmon lies under 5 eV.", "At 633 nm, depending on the polarisation, the reflectance runs from 77 to 79%, a contrast of 2 points.", "The absorption of a small sphere of it in water has no strong, clear peak between 0.5 and 5 eV, but rises to 131 μm² per μm³ by 5 eV. The sphere's plasmon needs ε₁ near −3.5 and a small ε₂."]}, "run_times": {"this_property": ["r²SCAN single point with independent-particle optics (11 atoms, 432 k-points, 127 bands, k·p interpolation between the k-points): 63 s on 16 vCPUs (AMD EPYC)."]}}